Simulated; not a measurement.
{"formula": "SrPtSnSi2", "space_group": "I4mm", "property": "Bader charges", "method": {"name": "r²SCAN, with Bader's analysis of the density", "program": "our DFT code", "known_error": "In our tests on over 100 crystals, our DFT code's and VASP's mean charges of an element differed by 0.01 e in the median, and by about 0.3 e at most, in perchlorates, where our DFT code's match a calculation with all the electrons."}, "notes": ["A Bader charge is not an oxidation state: in a salt it's usually smaller, and in an alloy it also counts how the atoms share the space.", "Our own script averages the atoms' charges, and gives any maximum of the density on a bond between two like atoms of a non-metal or metalloid to those atoms.", "Electrons between the atoms, as in an electride, count as an atom's unless the density has a maximum there.", "The values leave out spin–orbit coupling.", "The remaining notes are on the crystal's structure and ground state.", "r²SCAN puts grey tin, the reference for Sn, about 0.1 eV per atom too far below white tin, the metal (against the real difference in Mehl et al., arXiv:2010.07168). So a metal's formation energy can be about 0.1 eV too high for each Sn atom, as our fit to measured intermetallics also finds, with a wide scatter. That changes its energy above the hull only where elemental Sn is a competing phase."], "structure": {"cell": {"a": 4.513, "c": 10.403}, "sites": [["Sr", "2a", 0, 0, 0], ["Pt", "2a", 0, 0, 0.3423], ["Sn", "2a", 0, 0, 0.6008], ["Si", "4b", 0, 0.5, 0.2535]], "relaxed_in": "r²SCAN", "starting_structure": "a calculated one from the Open Quantum Materials Database"}, "values": {"mean_charges_e": {"Sr": 1.4, "Pt": -1.68, "Sn": -0.15, "Si": 0.21}, "mean_basin_volumes_Å3": {"Sr": 18.5, "Pt": 26.7, "Sn": 25.0, "Si": 17.9}}, "ground_state": {"method": "r²SCAN", "program": "our DFT code", "energy_above_hull_meV_per_atom": 77, "magnetic_order": "none"}, "run_times": {"this_property": ["Our DFT code, r²SCAN single point with Bader charges (5 atoms, 864 k-points): 11 s on 4 vCPUs (AMD EPYC)."]}}